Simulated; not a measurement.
{"kind": "the pinning of a ferroelectric domain wall by a point defect", "material": "AlN", "phase": "wurtzite (P6₃mc), whose non-polar parent has flat hexagonal layers. That phase is assumed, and needn't be the stable one, nor switch in practice", "condition": "a bulk crystal strained across its polar axis, by +2% in both directions, with c relaxed, as in a film", "wall": "180° wall on (10-10), the zigzag inversion boundary IDB*", "defect": "B in place of Al, neutral", "site": "at (0.333, 0.667, 0) of the non-polar parent's cell", "method": "Plane-wave PAW DFT at 0 K, with no applied field and no zero-point energy, in our DFT code, whose builds are named with the runs below. The main method is r²SCAN+rVV10, on whose forces the structures were relaxed. The periodic cell has 216 sites and two walls, and is 25 Å long. Its vectors are held at the clean cell's, midway through a step. The defect repeats every 9.5 Å along the wall, one to 93 Å², and every energy is for that area. One wall was put at 4 places, 2.7 Å apart. At each, the defect began on its own site, wherever the switching had carried that, and its diffusion wasn't searched. Deep in a domain the defect lies 7.3 Å or more from either wall. Each time DFT relaxed it, the learned potential PET-MAD then relaxed 11 shaken copies, and DFT tried the lowest other forms that it found, and those from the wall's other places, if any. A wall's stated distance leaves out any slide or lean of under a fifth of a step. At its lowest place, the host's moves and any empty site count from a clean cell whose wall lies only about there, which can shift them by 0.1 Å or more. A climbing elastic band joins each place to the next. It began on the clean wall's path, and on another too where PET-MAD found a lower one from other orders of the moving rows. The wall was held flat, so that all the rows of atoms in one plane reverse together, and PET-MAD proposed the band's steps. A wall that moves row by row meets lower barriers. The values in r²SCAN, PBEsol, LDA and HSE06 are single points on the main method's structures, stretched to each one's own lattice, which tend to agree better than separate relaxations would. Our DFT code's energies are on a shifted 2×2×1 k-mesh, at a cutoff of 540 eV (510 in HSE06). Its search for lower electronic states was on for each of those points, which were closed shells, without spin.", "numerical_checks": "For 55 cases in AlN, GaN and ZnO, a cell of 1.5 or 2 times the area, with longer columns, changed 54 bindings by 0.012 eV on average (7% of their mean size, and 0.15 eV at most, though some under 0.04 eV rose by half or more), and one by 0.22 eV, or 46% (GaN's N vacancy with a charge of +3, which took another form in the wider cell). But the barrier through the defect, less the clean wall's, fell in 46 of the 47 that have one, on average by about 100% of its mean size, and in nine enough to change its sign. For three defects in PbTiO₃, at 2.25 times the area, those two changes were 27% and 87%. For six at HfO₂'s Pbca wall, at twice the area, they were 7% and 104%, and for a charged vacancy the second changed sign. At another of HfO₂'s (010) walls three bindings fell by 8 to 38%, most for a charged vacancy that had held the wall partway through a step. So barriers, and such bindings, hold only for the cell that is named. Other walls of fluorites, and the niobates, hadn't been compared so. In 16 cases VASP's bindings on the same structures differed by 4% on average. Three times as many shaken copies changed none of 15 defects in AlN, HfO₂ and PbTiO₃ by over 1 meV, but shakes can miss a lower form altogether. Only fluorites can have had such starts, and the method says if they did. ", "series": ["The 180° wall on (10-10), the zigzag inversion boundary IDB*, in AlN, a bulk crystal strained across its polar axis, by +2% in both directions, with c relaxed, as in a film, with a defect at (0.333, 0.667, 0) of the non-polar parent's cell, in a supercell of 216 sites, changing the defect", "The 180° wall on (10-10), the zigzag inversion boundary IDB*, in AlN, with B in place of Al, neutral, at (0.333, 0.667, 0) of the non-polar parent's cell, changing the biaxial strain"], "lab_check": "No measured barrier or binding energy was found, nor any directly measured wall energy, so those are unchecked. The main method met five of six marks on walls' structure and gap, which were set beforehand. At GaN's (10-10) wall one domain's Ga layers lie 7.5 pm along c from the other's N layers, against a measured 8 ± 1 (7% less), and the wall expands by 4.7 pm, against 0 ± 4, which is the miss (1.7% of the planes' spacing; Labat et al., doi:10.1021/acsnano.5b03857). That plane is lower than (11-20), as is seen. The gap there is unchanged within 0.4%, where luminescence suggests a fall of 0.55% (arXiv:1607.04036). That met its mark only barely, so small changes of a gap shouldn't be trusted. In GaN with 31% Sc, the steps between facing columns are 2% larger for the metals, and 15% smaller for N, than those imaged in a film that its authors modelled at that share (arXiv:2312.08645).", "frame": "The wall lies in the xy plane, with the domain A above it and B below, and a step moves it upwards, so that B grows. From the non-polar parent, A's cations are shifted against its anions towards +x, and B's towards −x, and at a 90° wall both towards +z as well. A row is a line of atoms along x.", "meanings": "The binding energy is how far the lowest of the wall's places lies below the defect deep in the domain that it prefers. It's about zero or negative for a defect that repels the wall. The highest climb is the largest rise from any place to a later one as the wall passes, where steps beyond those calculated are taken to have the clean barrier.", "binding_energy_eV": {"r²SCAN+rVV10": 0.091, "r²SCAN": 0.098, "PBEsol": 0.076, "LDA": 0.078, "HSE06": 0.093}, "energy_deep_in_B_less_that_deep_in_A_eV": {"r²SCAN+rVV10": 0.0, "r²SCAN": 0.0, "PBEsol": 0.0, "LDA": 0.0, "HSE06": 0.0}, "clean_wall's_barrier_eV": {"r²SCAN+rVV10": 2.525, "r²SCAN": 2.541, "PBEsol": 2.288, "LDA": 2.367, "HSE06": 2.491}, "barrier_of_the_step_through_the_defect_upwards_and_downwards_eV": {"r²SCAN+rVV10": [2.393, 2.374], "r²SCAN": [2.402, 2.375], "PBEsol": [2.173, 2.177], "LDA": [2.25, 2.26], "HSE06": [2.361, 2.343]}, "highest_climb_to_pass_the_defect_upwards_and_downwards_eV": {"r²SCAN+rVV10": [2.616, 2.616], "r²SCAN": [2.639, 2.639], "PBEsol": [2.364, 2.364], "LDA": [2.445, 2.445], "HSE06": [2.584, 2.584]}, "agreement": "The methods agree on the sign of the defect's binding energy to the wall, and span 22% of the largest value. The methods agree on the sign of the barrier of the step through the defect, as the mean of its two directions, less the clean wall's, and span 27% of the largest value. The methods agree on the sign of the highest climb to pass the defect, in the harder direction, less the clean wall's barrier, and span 22% of the largest value.", "as_the_wall_passes": {"states": ["defect deep in A", "wall 3.7 Å below the defect", "top of band 1", "wall 0.9 Å below the defect", "top of band 2", "wall 1.8 Å above the defect", "top of band 3", "wall 4.6 Å above the defect", "defect deep in B"], "energies_eV": {"r²SCAN+rVV10": [0.0, -0.003, 2.432, -0.091, 2.302, -0.071, 2.513, -0.001, 0.0], "r²SCAN": [0.0, -0.003, 2.443, -0.098, 2.304, -0.07, 2.53, -0.001, 0.0], "PBEsol": [0.0, -0.005, 2.205, -0.072, 2.101, -0.076, 2.273, -0.001, 0.0], "LDA": [0.0, -0.005, 2.285, -0.067, 2.183, -0.078, 2.352, -0.001, 0.0], "HSE06": [0.0, -0.004, 2.396, -0.093, 2.268, -0.075, 2.478, -0.001, 0.0]}}, "in_r²SCAN+rVV10": {"clean_wall_energy_mJ_per_m2": 232, "single_domain": {"lattice_Å": {"a": 3.166, "c": 4.914}, "tensile_stress_GPa": {"a": 9.0, "c": 0.0}, "change_of_polarisation_as_the_wall_passes_by_Berry_phases_µC_per_cm2": 251.0}, "deep_in_A": {"B in place of Al": {"distances_to_the_nearest_counter_ions_Å": [1.63, 1.7, 1.72, 1.72, 3.12], "Bader_charge": 2.15}, "furthest_move_of_a_host_atom": "N, by 0.22 Å"}, "deep_in_B": {"B in place of Al": {"distances_to_the_nearest_counter_ions_Å": [1.63, 1.7, 1.72, 1.72, 3.12], "Bader_charge": 2.15}, "furthest_move_of_a_host_atom": "N, by 0.22 Å"}, "at_the_lowest_of_the_wall's_places": {"B in place of Al": {"distances_to_the_nearest_counter_ions_Å": [1.63, 1.7, 1.7, 1.72, 3.15], "Bader_charge": 2.16}, "furthest_move_of_a_host_atom": "N, by 0.23 Å"}}, "from_the_last_filled_level_to_the_first_empty_one_on_the_k-mesh_deep_in_A_deep_in_B_and_at_the_lowest_place_eV": {"r²SCAN+rVV10": [5.12, 5.12, 5.1], "HSE06": [5.88, 5.88, 5.86], "with_the_walls_and_no_defect": {"r²SCAN+rVV10": 5.14, "HSE06": 5.9}}, "structure_in_r²SCAN+rVV10": {"about": "The atoms within 3.9 Å of the defect at the lowest of the wall's places, in Å from it.", "atoms": ["B 0.000 0.000 0.000", "N 1.627 0.000 0.039", "N -0.584 -1.399 0.766", "N -0.584 1.399 0.766", "N -0.254 0.000 -1.704", "Al 1.654 0.000 -1.867", "Al 2.309 -1.579 0.874", "Al 2.309 1.579 0.874", "Al -2.505 -1.529 0.822", "Al -2.505 1.530 0.822", "Al -0.092 -1.540 2.662", "Al -0.092 1.540 2.662", "Al -0.117 3.124 -0.024", "Al -0.117 -3.124 -0.024", "N -3.152 0.000 -0.030", "Al -0.772 1.564 -2.728", "Al -0.772 -1.564 -2.728", "N 1.801 -1.579 2.708", "N 1.801 1.580 2.708", "N 1.804 -3.166 -0.015", "N 1.804 3.167 -0.015", "N -0.656 0.000 3.613", "N -0.223 3.170 -1.914", "N -0.223 -3.170 -1.914", "Al -3.220 0.000 -1.917", "N 2.233 1.569 -2.786"]}, "run_times": ["r²SCAN+rVV10 relaxation of the unit cell in our DFT code, with starts or steps proposed by the learned potential PET-MAD, and its Berry phases, 2 runs (4 atoms): 26 to 32 s each on 8 vCPUs (AMD EPYC).", "r²SCAN+rVV10 relaxations and elastic bands of a clean wall in our DFT code, with starts or steps proposed by the learned potential PET-MAD (36 atoms): 250 s on 8 vCPUs (AMD EPYC).", "r²SCAN+rVV10 single points in our DFT code, with a search for lower electronic states (36 atoms): 34 s on 8 vCPUs (AMD EPYC).", "r²SCAN+rVV10 relaxations and elastic bands of the clean wall in the defect's cell, in our DFT code, with starts or steps proposed by the learned potential PET-MAD (216 atoms): 1,580 s on 16 vCPUs (AMD EPYC).", "r²SCAN+rVV10 relaxations of the defect with the wall at one place, in our DFT code, with starts or steps proposed by the learned potential PET-MAD, 6 runs (216 atoms): 136 to 312 s each on 16 vCPUs (AMD EPYC, Intel Xeon).", "r²SCAN+rVV10 relaxations in our DFT code, where the defect's forms at the wall's places differed, from each other's: 19 s on 16 vCPUs (Intel Xeon).", "r²SCAN+rVV10 elastic bands of one step of the wall, in our DFT code, with starts or steps proposed by the learned potential PET-MAD, 3 runs (216 atoms): 799 to 2,648 s each on 16 vCPUs (AMD EPYC, Intel Xeon).", "r²SCAN+rVV10 single points in our DFT code, with a search for lower electronic states, 2 runs (216 atoms): 282 to 1,106 s each on 16 vCPUs (AMD EPYC, Intel Xeon).", "r²SCAN relaxation of the unit cell in our DFT code, with starts or steps proposed by the learned potential PET-MAD, and its Berry phases, 2 runs (4 atoms): 22 to 35 s each on 8 vCPUs (AMD EPYC).", "r²SCAN single points in our DFT code, with a search for lower electronic states, 2 runs (216 atoms): 124 to 730 s each on 16 vCPUs (AMD EPYC, Intel Xeon).", "PBEsol relaxation of the unit cell in our DFT code, with starts or steps proposed by the learned potential PET-MAD, and its Berry phases, 2 runs (4 atoms): 20 to 24 s each on 8 vCPUs (AMD EPYC).", "PBEsol single points in our DFT code, with a search for lower electronic states, 2 runs (216 atoms): 152 to 598 s each on 16 vCPUs (AMD EPYC, Intel Xeon).", "LDA relaxation of the unit cell in our DFT code, with starts or steps proposed by the learned potential PET-MAD, and its Berry phases, 2 runs (4 atoms): 17 to 24 s each on 8 vCPUs (AMD EPYC).", "LDA single points in our DFT code, with a search for lower electronic states, 2 runs (216 atoms): 189 to 596 s each on 16 vCPUs (Intel Xeon).", "HSE06 relaxation of the unit cell in our DFT code, with starts or steps proposed by the learned potential PET-MAD, 2 runs (4 atoms): 19 to 27 s each on 8 vCPUs (AMD EPYC).", "HSE06 single points in our DFT code, with a search for lower electronic states, 2 runs (216 atoms): 5,883 to 7,634 s each on 16 vCPUs (Intel Xeon)."]}